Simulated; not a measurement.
{"material": "amorphous Al₅₆P₂₄Si₁₃La₇ oxide", "nominal_atomic_percent": {"Al": 19.96, "La": 2.5, "O": 64.35, "P": 8.56, "Si": 4.63}, "how_its_cells_were_made": "The learned potential PET-MAD-S 1.6 cooled 6 melts of about 100 atoms (starting temperature 3700 to 4500 K) at 81 to 98 K/ps, with its pressure corrected to DFT's, to 45% of their starting temperature, and then to 300 K in a few ps. VASP, in r²SCAN+rVV10 without spin, then relaxed each glass's atoms and volume at 0 K. Springs kept the hot anions from pairing. So fast a quench leaves more disorder than a real glass has, and the composition may really crystallise or unmix.", "cells": 6, "density": {"method": "The volume that VASP's r²SCAN+rVV10 gave after the learned potential's quench.", "known_error": "It was 4% from the measured density (root mean square) in 45 oxide glasses and dense films.", "g_per_cm3": 3.07}, "thermal_conductivity": {"method": "Calculated by the harmonic theory of Allen and Feldman, in r²SCAN+rVV10 without spin, by our plane-wave PAW DFT code. That relaxed each cell's atoms again at its volume, to 0.003 eV/Å, and found its force constants by perturbation theory, at 500 eV and Γ. They were interpolated to 4×4×4 wavevectors, with the long-ranged forces of the Born charges. A mode's diffusivity sums its couplings to the others by the heat flux, and we gave that sum's delta function a Gaussian's standard deviation of 1.5 to 1.6 meV, which is four spacings of the lower half of the modes. The modes have Bose–Einstein statistics, and the structure is frozen at every temperature. Anharmonicity, the long free paths of sound waves, any electrons' heat and a film's interfaces are left out.", "known_error": "It usually reads low, and it failed its check on films. For about 55 bulk oxide glasses at room temperature, it gave a median 0.8 of the measured value, and 0.65 to 1.1 for eight in ten. About a quarter of those were measured as diffusivities, which we multiplied by our own heat capacities. For 19 oxide and nitride films the median was 0.8 too, but that range was 0.5 to 1.6, and it predicted the changes between one laboratory's films no better than assuming none. In–Zn and In–Ga–Zn oxides read 0.45 to 0.75, and no oxide of Hf or Zr could be checked. Other temperatures are nearly unchecked, and the cold values can be much lower still, as Si₃N₄'s was at 100 K.", "numerical_tests": "In tests on three to fourteen oxide cells each, other k-points, a higher cutoff or HSE06 moved the value at 300 K by under 2%. Twice the atoms moved Al₂O₃'s by 2%, and SiO₂'s by −1 ± 8%. VASP's force constants, with our own sum, agreed within 3% in two cells.", "at_300_k_w_per_m_k": 0.916, "its_standard_error_over_the_cells": 0.03, "by_cell_at_300_k_w_per_m_k": {"1": 1.04, "2": 0.862, "3": 0.965, "4": 0.918, "5": 0.912, "6": 0.803}, "thermal_diffusivity_at_300_k_mm2_per_s": 0.44, "by_temperature_w_per_m_k": {"100 K": 0.425, "150 K": 0.61, "200 K": 0.745, "250 K": 0.844, "300 K": 0.916, "400 K": 1.01, "500 K": 1.07, "600 K": 1.11}}, "minimum_thermal_conductivity": {"method": "Cahill and Pohl's formula, for comparison, with the speeds of sound from Voigt's averages of VASP's r²SCAN+rVV10 elastic constants. For those a learned potential proposed how the ions follow a strain.", "known_error": "For about 75 oxides and nitrides, the value at 300 K was a median 1.0 times the measured one, and 0.7 to 1.6 for eight in ten. Such cells' Young's moduli average about a fifth under the measured ones, so the speeds are probably a tenth low.", "longitudinal_and_transverse_speeds_km_per_s": [6.17, 3.41], "at_300_k_w_per_m_k": 1.1, "at_high_temperature_w_per_m_k": 1.3}, "thermodynamics": {"method": "Our harmonic sums over the same r²SCAN+rVV10 modes of our DFT code, at constant volume.", "known_error": "They weren't checked against measurements. They leave out anharmonicity, expansion, the glass transition and the configurational entropy.", "heat_capacity_j_per_g_k": {"100 K": 0.236, "150 K": 0.376, "200 K": 0.496, "250 K": 0.596, "300 K": 0.677, "400 K": 0.795, "500 K": 0.873, "600 K": 0.924}, "vibrational_entropy_at_300_k_j_per_k_and_mole_of_atoms": 14.6, "zero_point_energy_mev_per_atom": 96.1}, "vibrations": {"method": "Our sums over the same harmonic r²SCAN+rVV10 modes and Allen–Feldman diffusivities of our DFT code, with the cells pooled. A participation ratio is 1 where all atoms share a mode's energy equally.", "known_error": "They weren't checked against measurements. In four cells of various glasses, VASP's wavenumbers agreed within about 5 cm⁻¹ (root mean square). So small a cell describes the lowest band poorly, and overstates a localised mode's participation ratio.", "columns": ["per cent of the modes", "their mean diffusivity in mm²/s", "per cent of the conductivity at 300 K", "their mean participation ratio at Γ", "per cent of the infrared intensity at Γ, by the Born charges of every cell"], "by_wavenumber_per_cm": {"0 to 100": [5.4, 0.791, 15.4, 0.27, 0.4], "100 to 200": [12.8, 0.58, 25.7, 0.44, 1.7], "200 to 300": [12.8, 0.502, 20.7, 0.46, 3.1], "300 to 400": [12.4, 0.419, 15.1, 0.43, 5.9], "400 to 500": [11.6, 0.333, 9.7, 0.42, 11.2], "500 to 600": [9.4, 0.288, 5.7, 0.38, 8.8], "600 to 700": [8.9, 0.275, 4.2, 0.34, 10.0], "700 to 800": [6.8, 0.187, 1.8, 0.24, 8.7], "800 to 900": [3.3, 0.132, 0.5, 0.1, 7.0], "900 to 1000": [3.8, 0.087, 0.3, 0.07, 10.1], "1000 to 1100": [5.6, 0.12, 0.4, 0.11, 13.2], "1100 to 1200": [5.3, 0.209, 0.5, 0.13, 15.5], "1200 to 1300": [1.7, 0.206, 0.1, 0.08, 4.1], "1300 to 1400": [0.1, 0.017, 0.0, 0.03, 0.1]}}, "dielectric_response": {"method": "Perturbation theory in r²SCAN+rVV10 by our DFT code, on a shifted 2×2×2 mesh, with the ions' part from the harmonic modes at Γ. One soft mode can dominate that part in a cell, so these are medians over every cell.", "known_error": "These weren't themselves checked against measurements. In 356 oxide cells both constants were a median 2% above those of a method in VASP, whose static constant erred by about 25% against measured oxides. That one was 1.6 to 1.8 times too high for five of nine films with much La or Zr, and only 0.4 to 0.6 of the four highest measured constants, those of Nb₂O₅, SrTa₂O₆, LaLuO₃ and a bismuth borate.", "electronic_dielectric_constant": 2.63, "static_dielectric_constant": 7.21, "mean_born_charges_e": {"Al": 2.81, "La": 3.92, "O": -1.73, "P": 3.57, "Si": 3.17}}, "run_times": ["r²SCAN+rVV10 relaxation, perturbation theory with a field and Allen–Feldman sums in our DFT code, 6 runs (98 to 104 atoms): 372 to 460 s each on 16 vCPUs (AMD EPYC)."]}